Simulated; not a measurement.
{"formula": "LiAcO(TeO3)", "space_group": "P2_1/m", "property": "refractive index and optical absorption", "method": {"name": "r²SCAN by independent particles, moved to HSE06's gap, without excitons, local fields, phonons or spin–orbit coupling", "program": "dft", "known_error": "In our tests on 54 crystals with direct gaps over 1.2 eV, it missed the refractive index measured below the gap by 3% on average, while Abbe numbers were about a quarter too high, and absorption near the edge was often only half the measured."}, "notes": ["Local fields, which are strong in a molecule or a molecular ion, would lower the index most along its bonds, and can halve the birefringence. If p, d or f levels of Te form a band edge, spin–orbit coupling mixes them, which can brighten a weak or forbidden transition, though not one that parity forbids, and can shrink the spread between polarisations.", "Coordinates of k are in the reciprocal axes of the conventional cell.", "The remaining notes are on the crystal's structure and ground state.", "The gap in r²SCAN is typically 20 to 30% too narrow, by our tests."], "structure": {"cell": {"a": 5.731, "b": 5.69, "c": 7.195, "beta": 112.52}, "sites": [["Li", "2e", 0.1287, 0.25, 0.221], ["Ac", "2e", 0.7402, 0.25, 0.4717], ["Te", "2e", 0.5046, 0.25, 0.862], ["O", "2e", 0.1896, 0.25, 0.5353], ["O", "2e", 0.7738, 0.25, 0.1262], ["O", "4f", 0.3557, 0.5102, 0.2463]], "relaxed_in": "r²SCAN", "starting_structure": "a calculated one from the Alexandria database"}, "values": {"refractive_index_at_long_wavelengths": 1.99, "electronic_permittivity": 3.94, "refractive_index_at_589_nm": 2.04, "refractive_index_at_589_nm_by_polarisation": {"at 12° from a": 1.94, "along b": 2.05, "at 34° from c": 2.12}, "birefringence_at_long_wavelengths": 0.16, "birefringence_at_589_nm": 0.185, "abbe_number": 26, "onset_of_direct_absorption_at_1_per_μm_eV": 4.12, "onset_above_band_gap_eV": 0.07, "onset_of_direct_absorption_at_10_per_μm_eV": 4.19, "direct_absorption_at_589_nm_per_μm": 0, "efficiency_of_an_ideal_solar_cell_0.5_μm_thick_by_direct_absorption_percent": 0.0}, "ground_state": {"method": "r²SCAN", "program": "dft", "energy_above_hull_meV_per_atom": 64, "magnetic_order": "none"}, "notes_on_the_results": {"notes": ["Every transition is moved up by 0.79 eV, which makes the least direct gap 4.12 eV, as in HSE06. The band gap in HSE06 is 4.05 eV, and without phonons nothing is absorbed between the two.", "The transition across r²SCAN's least direct gap, at a point near k = (0, 0.33, 0.5), is weak: its Kane energy 2|p|²/m is 0.63 eV, as a mean over polarisations. The first transition at that point whose mean Kane energy is 1 eV or more lies 0.85 eV higher. But absorption is strong just above that gap, so the transition across the least direct gap doesn't describe the edge.", "Some polarisation reaches 1 per μm at 4.12 eV, and at 4.28 eV all of them do, a spread of 0.16 eV. The first polarisation lies perpendicular to the ab plane and the last at 4° from a, 88° apart.", "Up to 11 eV, the mean ε₂, smoothed by 0.1 eV, has peaks of 1.4 at 4.6 eV, 4.1 at 6.8 eV and 5.5 at 8.8 eV.", "The onsets share the error of HSE06's gap. In our tests on crystals other than halides to which it gave 4 to 6 eV, HSE06 missed 14 measured band gaps by 0.4 eV on average, nearly always too narrow, and 28 edges of absorption by as much, either way."]}, "run_times": {"this_property": ["HSE06 single point with band energies (14 atoms, 24 k-points, bands at 9 k-points): 43 s on 16 vCPUs (AMD EPYC).", "r²SCAN single point with independent-particle optics, 2 runs (14 atoms, 72 k-points): 46 s (1 k-point for the optics, 48 empty bands) and 26 min (70 empty bands, k·p interpolation between the k-points) on 4 vCPUs (Intel Xeon).", "Together these used 1.9 vCPU-hours."]}}